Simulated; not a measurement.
{"formula": "HfNbV", "space_group": "Imma", "property": "relaxed structure and formation energy", "method": {"name": "r²SCAN", "program": "dft", "known_error": "On magnetic metals in our tests, it missed measured formation enthalpies by 0.08 eV per atom and volumes by 2% on average. Its competing phases and elements may have used any of our builds. Put on one zero, their energies agreed within 0.13 meV per atom in nine of ten, but about one magnetic run in fifty ended in another state."}, "notes": ["A learned potential took the relaxation's first steps, and DFT finished it. No distortion of lower symmetry was looked for, except any that an order of spins or orbitals brings, so the crystal may be unstable against one.", "The values with spin–orbit coupling rest on a further run, with no atom moved and the spins started along c. All the others leave it out.", "The hull is built from a list of measured and predicted phases of these elements, in the same method. Most of those were relaxed by a learned potential and then loosely by DFT, which in a few left the potential's cell as it was.", "In our tests the cohesive energies of 22 transition metals missed by 0.4 eV per atom on average, and a compound carries its elements' errors in proportion.", "The states at the Fermi level are averaged over about 0.1 eV.", "The formation energy is relative to hcp Hf, bcc Nb and bcc V.", "Our list of phases has no other structure of this formula, so none was compared.", "r²SCAN can give a metal moments that are too large, or that the real one lacks, and can choose the wrong order."], "caution": "Some of these results are doubtful; see the notes after them.", "structure": {"cell": {"a": 5.499, "b": 5.475, "c": 7.289}, "sites": [["Hf", "4e", 0, 0.25, 0.6182], ["Nb", "4a", 0, 0, 0], ["V", "4c", 0.25, 0.25, 0.25]], "relaxed_in": "r²SCAN", "before_relaxation": {"source": "a calculated one from the Alexandria database", "space_group": "Imma", "cell": {"a": 5.421, "b": 5.463, "c": 7.377}, "sites": [["Hf", "4e", 0, 0.25, 0.6207], ["Nb", "4a", 0, 0, 0], ["V", "4c", 0.25, 0.25, 0.25]]}}, "values": {"formation_energy_eV_per_atom": 0.034, "energy_above_hull_meV_per_atom": 66, "cohesive_energy_eV_per_atom": 5.79, "band_gap_eV": 0.0, "states_at_fermi_level_per_eV_per_atom": 1.23, "unenhanced_sommerfeld_coefficient_mJ_per_K2_per_mol_of_atoms": 2.9, "density_g_per_cm3": 9.76, "volume_Å3_per_atom": 18.29, "magnetic_order": "antiferromagnetic", "kind_of_order_is_decided_in_this_method": true, "net_moment_μB_per_formula_unit": 0.0, "formation_energy_with_spin_orbit_eV_per_atom": 0.031, "band_gap_with_spin_orbit_eV": 0.0, "states_at_fermi_level_with_spin_orbit_per_eV_per_atom": 1.24, "dimensions_of_bonding": 3, "is_polar": false, "nearest_neighbours_Å": {"Nb–V": 2.66, "Hf–V": 3.02}, "neighbours": {"Hf": "6 V (2 at 3.02 and 4 at 3.21 Å), 6 Nb (2 at 3.10 and 4 at 3.19 Å) and 4 Hf (2 at 3.23 and 2 at 3.35 Å)", "Nb": "4 V at 2.66 Å, 2 Nb at 2.74 Å and 6 Hf (2 at 3.10 and 4 at 3.19 Å) [icosahedron]", "V": "4 Nb at 2.66 Å, 2 V at 2.75 Å and 6 Hf (2 at 3.02 and 4 at 3.21 Å) [icosahedron]"}, "lowest_mixture_of_other_formulas": [{"formula": "NbV2", "space_group": "P6_3/mmc", "share_of_atoms": 0.5, "formation_energy_eV_per_atom": -0.063, "structure_is_by_analogy": true}, {"formula": "Hf", "share_of_atoms": 0.333}, {"formula": "Nb", "share_of_atoms": 0.167}], "energy_above_that_mixture_meV_per_atom": 66}, "notes_on_the_results": {"notes": ["Against the structure on which the magnetic orders were first compared, the lowest one's relaxation strains the crystal by up to 2.9%."]}, "run_times": {"relaxation_and_ground_state": ["The learned potential PET-OMat, first guess at the structure, which DFT may not use (6 atoms): 9 s on 4 vCPUs (AMD EPYC).", "r²SCAN single point, 9 runs: from 10 s (6 atoms, 300 k-points, light settings) to 60 s (12 atoms, 150 k-points, spin-polarised, light settings) on 4 vCPUs (Intel Xeon), summing to 4.2 min.", "r²SCAN single point, 9 runs (spin-polarised): from 18 s (12 atoms, 160 k-points, light settings) to 48 s (12 atoms, 192 k-points, light settings) on 16 vCPUs, summing to 4.5 min.", "r²SCAN relaxation, 2 runs (spin-polarised, 6 steps): 13 s (6 atoms, 7×7×7 k-mesh) and 35 s (12 atoms, 200 k-points) on 16 vCPUs.", "r²SCAN single point with band energies (12 atoms, 392 k-points, bands at 205 k-points, spin-polarised): 27 s on 16 vCPUs (AMD EPYC).", "r²SCAN single point with density of states (12 atoms, 96 k-points, 768-point k-mesh for the density of states, spin-polarised): 18 s on 16 vCPUs (AMD EPYC).", "r²SCAN+SOC single point with density of states (12 atoms, 96 k-points, 768-point k-mesh for the density of states): 86 s on 16 vCPUs (Intel Xeon).", "Together these used 2.3 vCPU-hours."]}}